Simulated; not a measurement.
{"formula": "BaBe2(AsO4)2", "space_group": "P-3m1", "property": "electric field gradients and quadrupole couplings", "method": {"name": "r²SCAN", "program": "dft", "known_error": "In our tests on 74 crystals, 83 quadrupole couplings of various elements lay typically 10% from the measured ones, and within 25% four times in five, though small ones can be far off."}, "notes": ["The gradients are for atoms at rest. Vzz is the tensor's principal value of largest size. A coupling is the size of eQVzz/h, for the isotope's tabulated quadrupole moment Q (Stone, IAEA, INDC(NDS)-0833, 2021). A site's number counts its element's sites in the structure's order.", "The remaining notes are on the crystal's structure and ground state.", "The gap in r²SCAN is typically 20 to 30% too narrow, by our tests."], "structure": {"cell": {"a": 5.236, "c": 7.67}, "sites": [["Ba", "1a", 0, 0, 0], ["Be", "2d", "1/3", "2/3", 0.2886], ["As", "2d", "1/3", "2/3", 0.7076], ["O", "2d", "1/3", "2/3", 0.4938], ["O", "6i", 0.4971, 0.5029, 0.2018]], "relaxed_in": "r²SCAN", "starting_structure": "a guess, made by putting other elements into another crystal's structure, and relaxing or resizing it with learned potentials"}, "values": {"sites": {"Ba": {"Vzz_1e21_V_per_m2": 9.38, "asymmetry": 0.0, "isotope": "137Ba", "quadrupole_coupling_size_MHz": 53.5, "highest_NQR_line_MHz": 26.8}, "Be": {"Vzz_1e21_V_per_m2": 0.076, "asymmetry": 0.0, "isotope": "9Be", "quadrupole_coupling_size_MHz": 0.097, "highest_NQR_line_MHz": 0.048}, "As": {"Vzz_1e21_V_per_m2": -1.11, "asymmetry": 0.0, "Vzz_axis": "along c (towards a neighbouring O)", "isotope": "75As", "quadrupole_coupling_size_MHz": 8.34, "highest_NQR_line_MHz": 4.17}, "O1": {"Vzz_1e21_V_per_m2": 14.3, "asymmetry": 0.0, "isotope": "17O", "quadrupole_coupling_size_MHz": 8.87, "highest_NQR_line_MHz": 2.66}, "O2": {"Vzz_1e21_V_per_m2": 12.1, "asymmetry": 0.06, "isotope": "17O", "quadrupole_coupling_size_MHz": 7.5, "highest_NQR_line_MHz": 2.25}}}, "ground_state": {"method": "r²SCAN", "program": "dft", "energy_above_hull_meV_per_atom": 0, "magnetic_order": "none"}, "notes_on_the_results": {"notes": ["By Löwdin's projections, As's p orbital along the axis of Vzz holds 0.64 electrons, and the two across it 0.67 each on average. These counts move charge from anions to cations, so they compare only between sites with like neighbours, and to about 0.03 electron. In our tests an imbalance of under 0.2 electron followed the gradient poorly."]}, "run_times": {"this_property": ["r²SCAN single point with electric field gradients (13 atoms, 240 k-points): 16 s on 4 vCPUs (Intel Xeon).", "r²SCAN single point (13 atoms, 240 k-points): 15 s on 4 vCPUs (Intel Xeon).", "Together these used 2.1 vCPU-minutes."]}}